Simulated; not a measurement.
{"formula": "Sr3Ca2Cu", "space_group": "Immm", "property": "orbital make-up of the electronic states", "method": {"name": "r²SCAN, with Löwdin's projections of the states", "program": "our DFT code", "known_error": "In our tests on 61 crystals, our DFT code and VASP agreed within 0.05 eV on a centre and 1 point on a share nine times in ten, but another choice of orbitals often changes a share by 10 to 60% of itself, and typically moves a centre by 0.1 eV, or by 0.3 for an early metal's d and 0.7 for a metal's p."}, "notes": ["Our DFT code projects the states on free atoms' orbitals, made orthogonal by Löwdin's method, and our own script averages over energy, so counts and shares are approximate.", "A shell's centre is the mean energy of the middle 80% of its filled states, over all its element's atoms, and its marks are the means around their 10% and 90% points. Its count includes its share of the bonds, so a formally empty shell has one too.", "Energies are from the Fermi level, and states are counted down to −12 eV. A shell may have gaps between its marks, so its centre is a mean and needn't be a level. Weight in a distant band can pull a mark far out, and the centre too.", "Densities of states are of both spins, and are converged to about 5%, except beside narrow peaks and in dips. Those at the Fermi level are averaged over about 0.1 eV, so beside a steep edge they take in its tail.", "The rest of the states lies in shells that aren't named, such as most elements' outer s, or in no orbital, as between the atoms. Most metals' empty p shells aren't projected on, so their neighbours' counts and shares take in part of that weight.", "The empty d shells of Sr and Ca are projected on for the shares, and not for the counts.", "The d shells of Sr and Ca are wide enough to take in part of the neighbours' states, so their weight at the Fermi level can be too high."], "values": {"filled_shells": {"Cu 3d": {"electrons_per_atom": 9.9, "centre_eV": -3.15, "lower_mark_eV": -3.2, "upper_mark_eV": -3.0}}, "states_at_the_fermi_level_per_eV_per_atom": 0.83, "mean_states_per_eV_per_atom_in_ranges_from_the_fermi_level": {"−1.5 to 0 eV": 0.67, "−0.3 to 0 eV": 0.82, "0 to 0.3 eV": 0.94, "0 to 1.5 eV": 1.44}, "shares_at_the_fermi_level_percent": {"Sr 4d": 44, "Ca 3d": 28, "Cu 3d": 1, "the rest": 28}, "states_at_the_fermi_level_per_eV_per_atom_of_its_element": {"Sr 4d": 0.73, "Ca 3d": 0.69, "Cu 3d": 0.026}}, "structure": {"cell": {"a": 4.207, "b": 5.991, "c": 21.087}, "sites": [["Sr", "2a", 0, 0, 0], ["Sr", "4i", 0, 0, 0.3944], ["Ca", "4i", 0, 0, 0.2048], ["Cu", "2d", 0.5, 0, 0.5]], "relaxed_in": "r²SCAN", "starting_structure": "a calculated one from the Alexandria database"}, "ground_state": {"method": "r²SCAN", "program": "our DFT code", "energy_above_hull_meV_per_atom": 87, "magnetic_order": "none"}, "notes_on_the_results": {"notes": ["Within 1.5 eV of the Fermi level the density of states, per eV and atom and averaged over about 0.1 eV, is highest (1.72) at +0.55 eV. Within 1.5 eV of the Fermi level it is lowest (0.49) at −1.45 eV."]}, "run_times": {"this_property": ["Our DFT code, r²SCAN single point with density of states, 2 runs (6 atoms, 9×9×9 k-mesh, 16×16×16 k-mesh for the density of states): 34 to 40 s each on 16 vCPUs (AMD EPYC).", "Of these, the runs added for the analysis of the shells (methods run: r²SCAN) used 9.1 vCPU-minutes.", "Of these, the runs added for the analysis of the Fermi level (methods run: r²SCAN) used 11 vCPU-minutes.", "A calculation may also rest on runs that weren't added for it."]}}